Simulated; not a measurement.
{"formula": "ZnO2", "space_group": "Pa-3", "property": "relaxed structure and formation energy", "method": {"name": "r²SCAN", "program": "dft", "known_error": "On oxides and halides in our tests, it missed measured formation enthalpies by 0.07 eV per atom and volumes by 1% on average. Its competing phases and elements may have used any of our builds. Put on one zero, their energies agreed within 0.13 meV per atom in nine of ten, but about one magnetic run in fifty ended in another state."}, "notes": ["A learned potential took the relaxation's first steps, and DFT finished it. No distortion of lower symmetry was looked for, except any that an order of spins or orbitals brings, so the crystal may be unstable against one.", "The hull is built from a list of measured and predicted phases of these elements, in the same method. Most of those were relaxed by a learned potential and then loosely by DFT, which in a few left the potential's cell as it was.", "The formation energy is relative to hcp Zn and O₂ molecules.", "The gap in r²SCAN is typically 20 to 30% too narrow, by our tests."], "structure": {"cell": {"a": 4.873}, "sites": [["Zn", "4a", 0, 0, 0], ["O", "8c", 0.4122, 0.4122, 0.4122]], "relaxed_in": "r²SCAN", "before_relaxation": {"source": "a calculated one from the Materials Project", "space_group": "Pa-3", "cell": {"a": 4.957}, "sites": [["Zn", "4a", 0, 0, 0], ["O", "8c", 0.4126, 0.4126, 0.4126]]}}, "values": {"formation_energy_eV_per_atom": -0.887, "energy_above_hull_meV_per_atom": 213, "cohesive_energy_eV_per_atom": 3.27, "band_gap_eV": 2.88, "gap_is_direct": false, "least_direct_gap_eV": 3.02, "density_g_per_cm3": 5.59, "volume_Å3_per_atom": 9.64, "magnetic_order": "none", "dimensions_of_bonding": 3, "is_polar": false, "nearest_neighbours_Å": {"O–O": 1.48, "Zn–O": 2.1}, "neighbours": {"Zn": "6 O at 2.10 Å [ZnO₆ octahedron]", "O": "1 O at 1.48 Å and 3 Zn at 2.10 Å"}, "shortest_distances_of_other_pairs_Å": {"Zn–Zn": 3.45}, "lowest_mixture_of_other_formulas": [{"formula": "ZnO", "space_group": "P6_3mc", "share_of_atoms": 0.667, "formation_energy_eV_per_atom": -1.636, "structure_is_from": "the Materials Project"}, {"formula": "O2", "space_group": "C2/m", "share_of_atoms": 0.333, "formation_energy_eV_per_atom": -0.028, "structure_is_from": "the Materials Project"}], "energy_above_that_mixture_meV_per_atom": 213}, "measured": ["Measured on ZnO2 (Pa-3): band gap 4.6 eV (nanostructure, optical absorption).", "Measured on ZnO2 (Pa-3): band gap 4.5 eV (nanostructure, optical measurement).", "Measured: density 5.5 g/cm³.", "Measured: density 5.6 g/cm³ (cubic, X-ray density, Z = 4).", "Measured: formation enthalpy -300 kJ/mol, or -1.04 eV/atom.", "Measured: formation enthalpy -300 kJ/mol."], "notes_on_the_results": {"notes": ["Through its 6 O, Zn shares corners with 12 Zn (Zn–O–Zn 110°).", "Learned potentials relaxed some other structures of this formula and put them higher, and DFT didn't calculate them, so one may still be lower. The nearest are in space groups Pnma and P-3m1, and are estimated to lie about 45 and 515 meV per atom higher.", "The relaxed crystal is itself among the listed phases, one from the Materials Project, and the Materials Project or the COD lists a sample in its space group.", "No moments survive from a start with parallel spins.", "The band gap is indirect, from Γ to a point near k = (0.19, 0.19, 0.19). The least direct gap lies at a point near k = (0.28, 0, 0). Here k is in the reciprocal axes of the conventional cell."]}, "run_times": {"relaxation_and_ground_state": ["r²SCAN single point, 2 runs (12 atoms): 3 s (5×5×5 k-mesh, spin-polarised) and 5 s (432 k-points) on 4 vCPUs.", "r²SCAN relaxation (12 atoms, 5×5×5 k-mesh, 5 steps): 5 s on 4 vCPUs (Intel Xeon 6975P-C).", "r²SCAN single point with band energies, 2 runs (12 atoms, 5×5×5 k-mesh): 5 s (bands at 36 k-points) and 5 s (bands at 17 k-points) on 4 vCPUs (Intel Xeon).", "Together these used 92 vCPU-seconds."]}}